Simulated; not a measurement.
{"formula": "V3Pd", "space_group": "Pm-3n", "property": "surface energy and work function", "of": {"face": "(1 0 0)", "terminations": ["V2Pd, with V at 1.20 Å beneath it as cut", "V, with V2Pd at 1.20 Å beneath it as cut"]}, "method": {"name": "r²SCAN on a slab", "program": "dft"}, "notes": ["The cut breaks 39.1 V–V (2.40 to 2.95 Å) and 26.1 V–Pd (2.68 Å) bonds per nm², for the two new faces together.", "The slab's two sides differ, so its energy and stress are their means, and any pair of numbers is in the order of the terminations.", "The slab is bare and stoichiometric. A learned potential (PET-OMat) chose its cut and starting positions, from which r²SCAN relaxed it, with its middle held.", "The remaining notes are on the crystal's structure and ground state.", "r²SCAN can give a metal moments that are too large, or that the real one lacks, and can choose the wrong order."], "caution": "Some of these results are doubtful; see the notes after them.", "structure": {"cell": {"a": 4.799}, "sites": [["V", "6c", 0.25, 0, 0.5], ["Pd", "2a", 0, 0, 0]], "relaxed_in": "r²SCAN", "starting_structure": "a measured one from the Crystallography Open Database", "slab": {"atoms": 24, "thickness_A": 14.4, "surface_cell": {"a": 4.8, "b": 4.8, "gamma": 90.1}}}, "values": {"mean_surface_energy_J_per_m2": null, "work_function_eV": null}, "ground_state": {"method": "r²SCAN", "program": "dft", "energy_above_hull_meV_per_atom": 4, "magnetic_order": "antiferromagnetic"}, "notes_on_the_results": {"notes": ["The slab, or the cell that it's set against, may not have kept the crystal's state of spins and orbitals. So its figures are unreliable, and none is given as a value.", "The remaining notes are on the crystal's structure and ground state.", "Learned potentials relaxed some other structures of this formula and put them higher, and DFT didn't calculate them, so one may still be lower."], "on_the_method": {"known_error": "None applies, since it gives no value."}}, "run_times": {"this_property": ["The learned potential PET-OMat, first guess at the structure, which DFT may not use (8 atoms): 9 s on 4 vCPUs (Intel Xeon).", "The learned potential PET-OMat, screening and relaxations of candidate slabs, 3 runs (at most 96 atoms): from 48 s (1 face) to 82 s (8 faces) on 16 vCPUs, summing to 3.3 min.", "r²SCAN relaxation in a fixed cell, with its SCF unconverged, 7 runs (spin-polarised, cell with vacuum): from 21 min (32 atoms, 36 k-points) to 4.5 h (64 atoms, 24 k-points) on 16 vCPUs, summing to 15 h.", "r²SCAN relaxation in a fixed cell, 3 runs (spin-polarised, cell with vacuum): from 89 min (24 atoms, 64 k-points, 9 steps) to 2.0 h (32 atoms, 48 k-points, 7 steps) on 32 vCPUs (AMD EPYC), summing to 5.4 h.", "r²SCAN relaxation in a fixed cell, 2 runs (spin-polarised, cell with vacuum): 79 min (32 atoms, 48 k-points, 6 steps) and 2.4 h (48 atoms, 36 k-points, 8 steps) on 16 vCPUs.", "r²SCAN single point, 8 runs (spin-polarised): from 1.8 min (8 atoms, 2,016 k-points) to 65 min (48 atoms, 64 k-points, cell with vacuum) on 16 vCPUs, summing to 2.4 h.", "r²SCAN single point (32 atoms, 96 k-points, spin-polarised, cell with vacuum): 50 min on 32 vCPUs (Intel Xeon).", "r²SCAN relaxation in a fixed cell, out of memory, 2 runs (spin-polarised, cell with vacuum): 4 s (64 atoms, 24 k-points) and 6 s (48 atoms, 32 k-points) on 32 vCPUs (AMD EPYC).", "Together these used 532 vCPU-hours.", "These runs were for 7 cuts of its faces together."]}}